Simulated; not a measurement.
{"material": "amorphous SiO₂/largely crystalline HfO₂ with an oxide layer of 50% Ce and 50% Y", "family": "dipole layers between amorphous silica and largely crystalline hafnia", "design": {"dopant": "Y", "codopant": "Ce", "share": 50}, "added_cations_1e14_per_cm2": {"Ce": 3.63, "Y": 3.63}, "method": "Learned potentials made this structure. NEP89 quenched the two films, and PET-MAD relaxed them, and then, with every mass set to 25 u, melted the middle of the stack at 5000 K, held it at 3200 K for 4.5 ps, cooled it to 1400 K in 9 ps and then to 100 K, and relaxed it. r²SCAN at 500 eV (PAW, Γ point, dipole correction) then relaxed it for up to 12 steps, towards 0.12 eV/Å. Atoms tagged 0 stayed where the potentials put them, and those tagged 2 moved as one body. The undoped stacks' and crystalline oxides' values were calculated beforehand in the DFT code, with the same PAW files. A threshold shift is the vacuum step of a blank, which is the same stack with a layer of HfO₂, less this stack's.", "check_against_measurements": "This method missed its check: for six elements, differences between mean shifts were 0.32 V off, where 0.25 was allowed and predicting no change gives 0.44. That supports a large change's direction, and not its size. The other quantities are unchecked. No measured shift was compared for Ce. Measured with Y alone, in other stacks: −0.14 V for 0.1 nm of its oxide, and −0.22 V for 0.7 nm (Zheng et al., IEEE Transactions on Electron Devices, 2022).", "limits": "There is no silicon channel, gate metal or fixed charge, and the layer was put at the interface by hand. The potentials have no explicit long-range electrostatics. PET-MAD's energies favour large dipoles more than r²SCAN's do, so it probably exaggerates differences between layers. The slab's free faces can set its gap. The melt's height is fixed by an assumed volume for each oxide, which the added thickness mostly repeats.", "note": "This is one small glass. Its step scatters from glass to glass by 0.6 to 1.2 V, depending on the layer, so only the mean of many is a prediction. A state's shares are as the DFT code divides it among the atoms, and another division would give other shares.", "zero_of_the_shifts": "The blank only adds HfO₂ to HfO₂, which should shift nothing, yet its vacuum step lies 0.26 ± 0.05 V from that of the stack with no layer, for an unknown cause. So the zero of these shifts is unsure by about that much, and those from the blank were mostly more negative than the measured ones.", "threshold_shift_of_all_cells_V": {"mean": -0.413, "standard_error": 0.062, "cells": 125, "mean_from_the_stack_with_no_layer": -0.145}, "r2SCAN": {"vacuum_step_hafnia_less_silica_eV": -0.2, "slab_gap_eV": 0.988, "highest_filled_state_shares": {"Si": 0.0, "O": 0.95, "Hf": 0.05, "Ce": 0.0, "Y": 0.0}, "lowest_empty_state_shares": {"Si": 0.0, "O": 0.04, "Hf": 0.0, "Ce": 0.96, "Y": 0.0}, "threshold_shift_V": -1.821, "largest_force_left_eV_per_angstrom": 0.105, "dopants": {"Ce": {"effective_coordination_number": 4.48, "oxygen_bond_angstrom": 2.214, "share_of_its_oxygens_on_Si": 0.38, "share_of_its_oxygens_on_Hf": 0.57}, "Y": {"effective_coordination_number": 5.49, "oxygen_bond_angstrom": 2.289, "share_of_its_oxygens_on_Si": 0.26, "share_of_its_oxygens_on_Hf": 0.63}}, "Si_O_Si_bridges": 43, "oxygens_on_one_Si": 10, "O_O_bonds": 0}, "structure_from_the_learned_potentials": {"cell_angstrom": [10.5, 10.5, 29.0], "elements": "Si O O Si O O Si O O O O O O O O O O O Si Si O Si O O O O Si Si O O Si O O Si Si O Si O Si Si O O O O Si Si O O O O O O O Si Si O O O Si Si Si O O Si O O O Si O O O Si O Hf Hf O Hf O O O Hf O O Hf O O O O O O Hf Hf Hf O O O O Hf O Hf Hf O O Hf Hf O O Hf O Hf Hf O Hf O Hf O Hf O O O O O Hf O O Hf O O O Hf O O O O O O O O O O O Hf O Hf O O Ce O O Y O O O Ce O Ce Y O Y Ce O Y O O O O", "tags": "1101100101110010011011110110010001000101000001111001001000110110100010101112221221122122211212112222111212211222211211112211221211212112212211121111111111111111111111", "positions_angstrom": [[9.419, 1.68, 11.559], [3.325, 6.712, 9.6], [6.627, 9.704, 5.21], [1.9, 2.138, 12.218], [8.415, 8.717, 13.073], [6.718, 4.893, 7.404], [4.509, 2.993, 8.117], [5.86, 2.947, 9.044], [7.6, 8.615, 7.502], [0.274, 1.73, 12.551], [3.338, 7.61, 12.083], [9.359, 9.477, 9.531], [5.556, 5.339, 5.067], [1.045, 4.351, 5.728], [4.245, 10.053, 9.756], [8.348, 3.036, 8.067], [1.243, 9.675, 5.341], [7.602, 4.689, 9.94], [10.415, 5.843, 10.638], [0.204, 8.68, 6.118], [8.887, 3.255, 16.175], [8.045, 4.546, 11.501], [10.031, 1.828, 10.051], [10.062, 6.941, 9.487], [4.457, 6.346, 7.186], [5.383, 2.149, 12.457], [3.487, 7.202, 13.692], [7.862, 9.688, 6.287], [9.864, 2.401, 6.03], [0.137, 4.38, 10.042], [4.021, 10.445, 8.227], [7.293, 3.114, 5.619], [2.915, 6.08, 5.094], [0.673, 2.921, 9.654], [3.371, 5.82, 8.249], [4.822, 3.277, 6.538], [7.117, 3.914, 8.648], [7.349, 8.555, 10.533], [1.555, 5.878, 5.983], [7.62, 9.456, 11.895], [3.652, 4.265, 8.667], [3.831, 10.454, 5.106], [1.917, 5.953, 7.564], [3.85, 1.557, 8.316], [6.113, 4.17, 6.065], [2.404, 7.356, 10.787], [6.974, 0.214, 9.241], [9.227, 5.644, 11.732], [8.692, 7.491, 15.836], [1.891, 1.73, 5.959], [5.171, 9.845, 7.245], [2.926, 1.016, 12.72], [8.015, 0.734, 6.776], [0.844, 2.901, 6.464], [2.076, 4.482, 14.316], [9.223, 9.119, 5.609], [2.683, 10.059, 7.391], [0.941, 3.118, 8.077], [0.096, 8.476, 9.247], [7.776, 9.305, 9.106], [2.395, 0.167, 5.904], [1.293, 6.296, 11.33], [2.314, 6.09, 14.066], [8.362, 2.306, 6.596], [1.481, 8.579, 10.136], [4.749, 7.971, 5.188], [0.517, 7.113, 5.726], [4.431, 6.442, 5.572], [2.057, 4.188, 19.427], [0.293, 8.938, 7.724], [1.941, 2.467, 10.592], [5.069, 9.499, 5.646], [10.305, 5.988, 17.942], [6.127, 2.032, 19.821], [1.212, 2.324, 19.67], [3.652, 9.142, 22.114], [4.77, 7.394, 22.402], [6.135, 0.391, 23.875], [10.113, 0.509, 20.296], [3.651, 5.648, 22.114], [4.768, 0.393, 22.4], [9.714, 9.383, 18.362], [4.861, 0.402, 20.337], [7.433, 9.136, 23.503], [3.652, 2.145, 22.112], [7.623, 7.385, 19.864], [8.903, 5.64, 22.114], [6.179, 2.137, 21.916], [8.578, 0.387, 23.925], [8.706, 0.881, 14.354], [3.542, 0.193, 18.799], [2.185, 9.141, 23.507], [6.046, 10.201, 16.915], [3.328, 3.895, 23.926], [10.149, 3.812, 20.266], [5.157, 3.754, 20.231], [8.577, 3.885, 23.924], [4.767, 3.896, 22.4], [8.582, 7.389, 23.931], [7.43, 2.136, 23.501], [3.856, 2.435, 16.566], [7.8, 0.772, 16.836], [0.644, 4.254, 15.019], [2.182, 2.143, 23.502], [8.585, 9.426, 14.912], [0.886, 3.893, 23.876], [8.904, 9.136, 22.114], [8.786, 7.479, 18.272], [10.468, 9.892, 15.492], [10.022, 7.388, 22.406], [10.018, 3.888, 22.401], [0.933, 9.132, 21.923], [7.433, 5.638, 23.503], [1.886, 1.468, 15.63], [8.903, 0.833, 18.602], [3.334, 7.395, 23.933], [0.62, 5.421, 19.74], [4.957, 7.43, 20.298], [6.414, 9.333, 15.141], [3.31, 8.633, 14.461], [6.181, 9.135, 21.919], [6.14, 7.389, 23.876], [6.964, 2.936, 16.692], [5.013, 6.571, 17.56], [6.136, 3.892, 23.874], [2.182, 5.644, 23.506], [0.052, 1.872, 18.089], [0.929, 2.137, 21.918], [5.23, 3.795, 17.324], [0.749, 9.38, 19.74], [6.18, 5.638, 21.918], [3.372, 3.894, 15.159], [0.93, 5.637, 21.92], [2.08, 9.322, 18.164], [7.659, 2.658, 18.676], [3.328, 0.394, 23.925], [8.902, 2.136, 22.11], [7.185, 8.699, 17.714], [0.891, 7.388, 23.882], [0.887, 0.393, 23.876], [7.344, 0.246, 19.772], [6.285, 8.898, 19.813], [0.005, 7.456, 20.132], [10.018, 0.387, 22.401], [2.798, 1.992, 18.218], [2.165, 3.61, 12.918], [5.588, 1.008, 10.691], [6.108, 9.973, 12.315], [4.906, 9.279, 18.316], [9.429, 5.312, 16.032], [2.11, 0.446, 20.163], [8.408, 0.413, 11.616], [4.886, 6.458, 14.11], [5.463, 4.069, 13.791], [7.625, 5.836, 17.609], [5.76, 5.646, 19.14], [2.052, 9.7, 15.954], [4.062, 0.242, 16.179], [4.716, 0.263, 13.882], [10.322, 1.78, 15.304], [6.762, 4.887, 12.373], [6.352, 6.864, 15.941], [6.887, 4.659, 15.256], [5.331, 1.394, 17.988], [5.617, 2.089, 15.28], [8.529, 3.022, 11.843]]}, "structure_after_r2SCAN": {"cell_angstrom": [10.5, 10.5, 29.0], "elements": "Si O O Si O O Si O O O O O O O O O O O Si Si O Si O O O O Si Si O O Si O O Si Si O Si O Si Si O O O O Si Si O O O O O O O Si Si O O O Si Si Si O O Si O O O Si O O O Si O Hf Hf O Hf O O O Hf O O Hf O O O O O O Hf Hf Hf O O O O Hf O Hf Hf O O Hf Hf O O Hf O Hf Hf O Hf O Hf O Hf O O O O O Hf O O Hf O O O Hf O O O O O O O O O O O Hf O Hf O O Ce O O Y O O O Ce O Ce Y O Y Ce O Y O O O O", "tags": "1101100101110010011011110110010001000101000001111001001000110110100010101112221221122122211212112222111212211222211211112211221211212112212211121111111111111111111111", "positions_angstrom": [[9.199, 1.625, 11.454], [3.31, 6.712, 9.593], [6.627, 9.704, 5.21], [1.584, 2.115, 12.224], [8.101, 8.71, 13.116], [6.718, 4.893, 7.404], [4.509, 2.993, 8.117], [5.866, 2.934, 9.02], [7.6, 8.615, 7.502], [-0.02, 1.656, 12.498], [3.107, 7.593, 12.056], [9.283, 9.435, 9.525], [5.556, 5.339, 5.067], [1.045, 4.351, 5.728], [4.225, 10.054, 9.754], [8.348, 3.036, 8.067], [1.243, 9.675, 5.341], [7.481, 4.752, 9.932], [10.26, 5.768, 10.575], [0.204, 8.68, 6.118], [8.338, 3.268, 16.109], [7.876, 4.535, 11.502], [9.861, 1.754, 9.962], [9.92, 6.898, 9.443], [4.457, 6.346, 7.186], [5.063, 2.165, 12.304], [3.081, 7.158, 13.647], [7.862, 9.688, 6.287], [9.864, 2.401, 6.03], [-0.128, 4.303, 9.952], [4.021, 10.445, 8.227], [7.293, 3.114, 5.619], [2.915, 6.08, 5.094], [0.504, 2.87, 9.614], [3.371, 5.82, 8.249], [4.822, 3.277, 6.538], [7.117, 3.914, 8.648], [7.203, 8.547, 10.491], [1.555, 5.878, 5.983], [7.394, 9.421, 11.883], [3.652, 4.265, 8.667], [3.831, 10.454, 5.106], [1.917, 5.953, 7.564], [3.85, 1.557, 8.316], [6.113, 4.17, 6.065], [2.278, 7.287, 10.72], [6.933, 0.222, 9.155], [9.113, 5.585, 11.73], [8.151, 7.506, 15.804], [1.891, 1.73, 5.959], [5.171, 9.845, 7.245], [2.587, 1.018, 12.791], [8.015, 0.734, 6.776], [0.844, 2.901, 6.464], [1.602, 4.493, 14.26], [9.223, 9.119, 5.609], [2.683, 10.059, 7.391], [0.941, 3.118, 8.077], [-0.004, 8.422, 9.217], [7.705, 9.293, 9.093], [2.395, 0.167, 5.904], [1.204, 6.149, 11.165], [1.867, 6.082, 13.943], [8.362, 2.306, 6.596], [1.363, 8.511, 10.11], [4.749, 7.971, 5.188], [0.517, 7.113, 5.726], [4.431, 6.442, 5.572], [1.404, 4.154, 19.318], [0.293, 8.938, 7.724], [1.729, 2.433, 10.603], [5.069, 9.499, 5.646], [9.693, 5.959, 17.82], [5.451, 1.99, 19.683], [0.562, 2.294, 19.541], [2.932, 9.1, 21.964], [4.049, 7.351, 22.253], [5.414, 0.348, 23.726], [9.428, 0.46, 20.151], [2.93, 5.605, 21.965], [4.047, 0.35, 22.25], [9.033, 9.34, 18.224], [4.173, 0.399, 20.195], [6.712, 9.094, 23.354], [2.932, 2.102, 21.963], [6.923, 7.314, 19.747], [8.182, 5.597, 21.965], [5.458, 2.094, 21.767], [7.856, 0.344, 23.776], [8.241, 0.895, 14.238], [2.863, 0.17, 18.685], [1.464, 9.098, 23.358], [5.453, 10.155, 16.853], [2.608, 3.852, 23.777], [9.482, 3.76, 20.096], [4.469, 3.698, 20.076], [7.856, 3.843, 23.775], [4.046, 3.853, 22.251], [7.861, 7.346, 23.782], [6.709, 2.094, 23.352], [3.274, 2.386, 16.436], [7.249, 0.68, 16.676], [0.148, 4.293, 14.927], [1.461, 2.1, 23.353], [8.07, 9.486, 14.959], [0.165, 3.851, 23.727], [8.183, 9.094, 21.964], [8.16, 7.418, 18.2], [9.951, 9.948, 15.495], [9.3, 7.346, 22.256], [9.296, 3.846, 22.252], [0.212, 9.089, 21.774], [6.712, 5.595, 23.354], [1.403, 1.525, 15.55], [8.254, 0.801, 18.492], [2.613, 7.353, 23.784], [-0.036, 5.371, 19.626], [4.226, 7.375, 20.14], [5.878, 9.339, 15.048], [2.882, 8.564, 14.421], [5.46, 9.092, 21.77], [5.42, 7.346, 23.727], [6.406, 2.943, 16.599], [4.373, 6.549, 17.401], [5.415, 3.849, 23.725], [1.461, 5.601, 23.357], [-0.558, 1.8, 17.942], [0.208, 2.094, 21.769], [4.699, 3.779, 17.247], [0.071, 9.337, 19.581], [5.459, 5.596, 21.769], [2.89, 3.934, 15.111], [0.209, 5.594, 21.771], [1.41, 9.336, 17.991], [7.041, 2.589, 18.578], [2.607, 0.352, 23.776], [8.181, 2.093, 21.961], [6.508, 8.579, 17.586], [0.17, 7.345, 23.732], [0.166, 0.35, 23.726], [6.629, 0.159, 19.542], [5.583, 8.808, 19.688], [-0.722, 7.426, 19.97], [9.297, 0.345, 22.252], [2.209, 1.989, 18.113], [1.735, 3.608, 12.878], [5.596, 1.027, 10.649], [5.891, 9.984, 12.25], [4.229, 9.261, 18.186], [8.876, 5.333, 15.914], [1.421, 0.401, 20.03], [8.184, 0.365, 11.535], [4.458, 6.374, 14.035], [5.04, 4.065, 13.677], [7.018, 5.771, 17.484], [5.073, 5.575, 18.982], [1.556, 9.708, 15.784], [3.553, 0.244, 15.974], [4.38, 0.23, 13.79], [9.801, 1.812, 15.287], [6.602, 4.815, 12.405], [5.81, 6.882, 15.876], [6.356, 4.642, 15.164], [4.721, 1.369, 17.819], [5.099, 2.147, 15.119], [8.286, 2.958, 11.698]]}, "run_times": ["melt and quench of 2 cells with the learned potential PET-MAD, 64 runs (166 atoms): 2,122 to 6,489 s each on 4 vCPUs (AMD EPYC, Intel Xeon).", "r²SCAN relaxation, 128 runs (166 atoms): 437 to 18,633 s each on 16 vCPUs (AMD EPYC, Intel Xeon).", "HSE06 single point, 4 runs (166 atoms): 492 to 839 s each on 16 vCPUs (AMD EPYC)."]}